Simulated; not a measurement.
{"formula": "Tm3U2O10", "space_group": "C2/m", "property": "relaxed structure and formation energy", "method": {"name": "r²SCAN+U (U = 1 eV on uranium)", "program": "our DFT code", "known_error": "On oxides and halides of Ce and uranium in our tests, it missed measured formation enthalpies by 0.04 eV per atom on average."}, "notes": ["A learned potential took the relaxation's first steps, and DFT finished it. No distortion of lower symmetry was looked for, except any that an order of spins or orbitals brings, so the crystal may be unstable against one.", "The values with spin–orbit coupling rest on a further run, with no atom moved and the spins started along c. All the others leave it out.", "The hull is built from a list of measured and predicted phases of these elements, in the same method. Most of those were relaxed by a learned potential and then loosely by DFT, which in a few left the potential's cell as it was.", "The energies of the metals with a U, and of O₂, F₂ and Cl₂, each have a shift that is fitted to measured formation enthalpies.", "A label such as Tm1 counts that element's sites, in the structure's order.", "Tm is calculated as trivalent, with its 4f electrons held in the core, so their moment and levels are left out. Its PAW file is pslibrary's, regenerated with an added f projector that was set by agreement with VASP.", "Holding 4f in the core leaves false steps in formation energy from one lanthanide to the next. In our tests against measurement, and relative to La₂O₃, the sesquioxides in plain r²SCAN are bound too weakly by 0.4 eV for each Pr, 0.25 for Nd and 0.1 for Sm, and too strongly by up to 0.1 for Tb to Er and 0.2 for Tm. Gd's and Lu's, with 4f in the valence, are 0.15 and 0.2 too weak on that scale. The steps are smaller in alloys. The energy above the hull mostly cancels these steps. A frozen 4f shell overstates the lanthanides' contraction. In our r²SCAN tests against measured cells, insulators' volumes were typically 2% too large with Pr or Nd and 1 to 2% too small with Dy to Tm, against 0.5% too large with Y, La or Lu. Tm's empty 4f level may really lie below the conduction band, and narrow the gap.", "The moments on uranium are the spins alone, without the orbital moment, which opposes the spin and is usually as large or larger. The real moments on uranium, and their order, may be quite different, or they may vanish.", "Uranium has no stable isotope, so this crystal is radioactive.", "The formation energy isn't corrected for spin–orbit coupling.", "In our tests on UO₂, CeO₂ and CeF₃, the gap in r²SCAN+U was about 1 to 3 eV too narrow (against the measured gaps in Chen and Kaltsoyannis, J. Phys. Chem. C 126, 11426, 2022; Lukens et al., Chemical Science, 2023; and Itoh et al., Journal of Luminescence, 2009).", "Its values with spin–orbit coupling are our DFT code's without it, plus the changes that VASP finds in r²SCAN+U, since our DFT code can't add it with our PAW files that hold 4f electrons in the core.", "r²SCAN+U can choose the wrong magnetic order, or give one to a crystal that really has none."], "caution": "Some of these results are doubtful; see the notes after them.", "structure": {"cell": {"a": 11.579, "b": 5.267, "c": 8.231, "beta": 133.39}, "sites": [["Tm", "2a", 0, 0, 0], ["Tm", "4i", 0.3966, 0, 0.5962], ["U", "4i", 0.1987, 0, 0.795], ["O", "4h", 0, 0.2387, 0.5], ["O", "8j", 0.1029, 0.2497, 0.8941], ["O", "8j", 0.2027, 0.2549, 0.2933]], "relaxed_in": "r²SCAN+U (U = 1 eV on uranium)", "before_relaxation": {"source": "a guess, made by putting other elements into another crystal's structure, and relaxing or resizing it with learned potentials", "space_group": "C2/m", "cell": {"a": 11.605, "b": 5.274, "c": 8.237, "beta": 133.37}, "sites": [["Tm", "2a", 0, 0, 0], ["Tm", "4i", 0.397, 0, 0.596], ["U", "4i", 0.1998, 0, 0.7967], ["O", "4h", 0, 0.2374, 0.5], ["O", "8j", 0.1045, 0.2499, 0.8965], ["O", "8j", 0.2026, 0.2555, 0.2933]]}}, "values": {"formation_energy_eV_per_atom": -3.811, "energy_above_hull_meV_per_atom": 5, "band_gap_eV": 0.37, "gap_is_direct": false, "least_direct_gap_eV": 0.4, "density_g_per_cm3": 10.41, "volume_Å3_per_atom": 12.16, "magnetic_order_without_4f_moments": "ferromagnetic", "kind_of_order_is_decided_in_this_method": false, "net_moment_without_4f_moments_μB_per_formula_unit": 1.0, "band_gap_with_spin_orbit_eV": 0.29, "dimensions_of_bonding": 3, "is_polar": false, "nearest_neighbours_Å": {"U–O": 2.15, "Tm–O": 2.29}, "neighbours": {"Tm1": "8 O at 2.31 Å [TmO₈ cube]", "Tm2": "8 O (4 at 2.29, 2 at 2.32 and 2 at 2.33 Å) [TmO₈ cube]", "U": "8 O at 2.15 to 2.34 Å [UO₈ cube]", "O1": "2 U at 2.26 Å and 2 Tm at 2.29 Å", "O2": "2 U at 2.21 and 2.34 Å and 2 Tm at 2.31 and 2.33 Å", "O3": "1 U at 2.15 Å and 3 Tm (1 at 2.29, 1 at 2.31 and 1 at 2.32 Å)"}, "shortest_distances_of_other_pairs_Å": {"Tm–U": 3.62, "Tm–Tm": 3.67, "U–U": 3.75}, "lowest_mixture_of_other_formulas": [{"formula": "Tm2UO6", "space_group": "Immm", "share_of_atoms": 0.6, "formation_energy_eV_per_atom": -3.81, "structure_is_by_analogy": true}, {"formula": "TmUO4", "space_group": "R-3m", "share_of_atoms": 0.4, "formation_energy_eV_per_atom": -3.825, "structure_is_by_analogy": true}], "energy_above_that_mixture_meV_per_atom": 5}, "notes_on_the_results": {"notes": ["Through its 8 O, each Tm shares edges with 6 Tm and 6 U. Through its 8 O, U shares edges with 9 Tm and 3 U.", "The formation energy is relative to hcp Tm (taken without spin, though weak 5d moments would lower that metal by about 25 meV per atom in r²SCAN with 4f frozen), uranium's fitted energy and O₂'s fitted energy.", "Another structure of this formula, one built by analogy with a form of La₃U₂O₁₀, in space group P-1, is level with the crystal, and has nearly the same volume.", "The relaxed crystal is itself among the listed phases, one built by analogy with a form of Y₃U₂O₁₀.", "The magnetic order is undecided, since the lowest states are too close to rank with confidence.", "Occupations of the f shells' natural orbitals, out of 1 for each spin, with U = 1 eV on uranium: U, majority 0.63, 0.29, 0.23, 0.14, 0.11, 0.09 × 2 and minority 0.25, 0.18, 0.14, 0.12, 0.09 × 2, 0.07. These 5f orbitals are found without spin–orbit coupling, which would mix them, so the real states are combinations of them.", "The electrons with a U may settle in several states, and this is the lowest that a search found in this cell.", "The band gap is indirect, from the zone-boundary point k = (0.5, 0.5, 0) to the zone-boundary point k = (1, 0, 0). Both edges of the gap belong to the majority spin. The least direct gap within one spin lies at the zone-boundary point k = (0, 0, 0.5). Here k is in the reciprocal axes of the conventional cell.", "In VASP's r²SCAN+U, the gap with spin–orbit coupling is 0.29 eV, against 0.36 eV without it. Spin–orbit coupling changes the gap by at most a third, and on average narrows the direct gaps by under a third of the least one, so the bands are taken not to be inverted by it. Its band edges weren't searched for again with spin–orbit coupling, so its gap with that may be too wide. VASP's runs for spin–orbit coupling didn't start from its filling of the orbitals, and with a U they may have ended in others."]}, "run_times": {"relaxation_and_ground_state": ["The learned potential PET-OMat, first guess at the structure, which DFT may not use (15 atoms): 16 s on 4 vCPUs (Intel Xeon).", "Our DFT code, r²SCAN+U single point, 8 runs (15 atoms): from 21 s (36 k-points, spin-polarised, light settings) to 1.8 min (72 k-points, spin-polarised, light settings) on 4 vCPUs (Intel Xeon), summing to 6.6 min.", "Our DFT code, r²SCAN+U single point, 22 runs (spin-polarised): from 16 s (15 atoms, 108 k-points, light settings) to 5.5 min (60 atoms, 64 k-points) on 16 vCPUs, summing to 27 min.", "Our DFT code, r²SCAN+U search for the lowest filling of the orbitals, 2 runs (15 atoms, 18 k-points, spin-polarised, light settings): 17 to 85 s each on 4 vCPUs (Intel Xeon).", "Our DFT code, r²SCAN+U relaxation (15 atoms, 96 k-points, spin-polarised, 9 steps): 2.4 min on 16 vCPUs (Intel Xeon).", "Our DFT code, r²SCAN+U single point with band energies, 2 runs (15 atoms, 256 k-points, spin-polarised): 65 s (bands at 198 k-points) and 96 s (bands at 33 k-points) on 16 vCPUs (Intel Xeon)."]}}